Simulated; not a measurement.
{"material": "LaTe3", "space_group": "Cmcm (63)", "method": "Plane-wave PAW DFT in our DFT code, on a perfect, fully ordered crystal, which may really be disordered, or stable only at another pressure or temperature. The main method, r²SCAN, relaxed it at 0 K within its space group, and searched its primitive cell for a lower electronic or magnetic state. Its Fermi surface is in r²SCAN, PBEsol, LAK (the meta-GGA of Lebeda, Aschebrock and Kümmel), HSE06 and r²SCAN with spin–orbit coupling, all from that structure and any moments, with no further search. Spin–orbit coupling is left out unless it's named. The interpolated bands were cut into sheets at a row of energies, for a thermal mean at 295 K, and Chambers's formula was summed over the electrons' semiclassical orbits on them, without magnetic breakdown. Except in any section on phonons, the scattering isn't calculated. Every state is assumed to have either the same mean free path λ or the same relaxation time, whose size then cancels from the weak-field Hall coefficient. The Hall tensors for assumed scattering in r²SCAN, PBEsol, LAK, HSE06 and r²SCAN with spin–orbit coupling, at 295 and 0 K, and any bands' parts of them, come instead from further runs, in which our own code summed the weak-field limit of Chambers's formula over the sheets' triangles, with no orbits. Those sheets were cut at the usual accuracy.", "definitions": "The Hall tensor R is that of E = (R B) × J, and is negative for electrons. Its mean is a third of its trace. The Hall density is 1/|eR|, from that mean, and counts the carriers only for a single round pocket. ρλ is the resistivity times an equal path, and its mean is that of the mean conductivity. The Hall mobility is the size of the mean R over the mean resistivity, so in an anisotropic metal it mixes directions. It's left out where the anisotropy is extreme, or puts it above the mobility for every choice of axes. The ballistic conductance is per area of the named plane. x lies along a, y in the plane of a and b, and z at right angles to both.", "tests": "Our tests, as shares of a Hall tensor's largest component (or of 0.5e-10 m³/C, if that is more), for assumed scattering: in the main method, finer meshes and sheets moved about 4,000 metals' tensors at 0 K by a median 0.3%, about one in 100 by over 10%, and the worst by 56%. Our own sum over the triangles stands in for the orbits where the usual sheets failed, where ρλ differs over tenfold between directions, or where the tensors at 0 and 295 K lie very far apart. In PBEsol, VASP with BoltzTraP2 repeated 131 cells of up to 8 atoms within a median 2.5% for equal paths and 5% for equal times, though a tenth were over about 20% off, and the worst 73%. The finer settings moved the mean transverse magnetoresistance at 100 T nm by a median 0.3% of itself and up to 20%, where it's over 0.001%. HSE06's k-mesh is twice as coarse as the others', and neither it nor the phonons' meshes were tested.", "lab_check": "Our Hall coefficients missed their lab check, which was fixed beforehand for equal paths. In 15 nonmagnetic compounds at room temperature, two of them silicides and none an aluminide, the main method's differed from the measured ones by a median 59%, with one sign wrong, and 5 of 14 elements' signs were wrong too. For equal times the compounds' differed by 57%, with no sign wrong. With the phonons' own scattering they differed by 39%, with no sign wrong, in the 14 that gave a value. Most of the measurements are of films or were read off figures, and three doubtful ones were left out. Other studies of three of our worst misses, which we looked for only afterwards, differ from those used by up to tenfold and lie nearer to ours, so these figures may overstate our errors up to twofold.", "series": ["The La–Te system: Hall coefficients", "Crystals in Cmcm with 2+2+2 Te and 2 X in the primitive cell: Hall coefficients"], "doubts": ["Dispersion may matter to its structure, and was left out, so any weakly bound layers or chains may lie too far apart.", "Some of these results are doubtful; see the notes after them."], "with_the_phonons'_scattering": "Its phonons weren't calculated, so its stability is unchecked too.", "Hall_coefficient_at_295_K_for_assumed_scattering_1e-10_m3_C": {"r²SCAN": {"equal_mean_free_paths": {"field along a": -5.22, "field along b": 0.025, "field along c": -5.91, "mean": -3.7}, "equal_relaxation_times": {"field along a": -8.99, "field along b": 0.588, "field along c": -8.54, "mean": -5.65}}, "PBEsol": {"equal_mean_free_paths": {"field along a": -2.4, "field along b": 0.023, "field along c": -5.31, "mean": -2.56}, "equal_relaxation_times": {"field along a": -3.51, "field along b": 0.469, "field along c": -4.62, "mean": -2.56}}, "LAK": {"equal_mean_free_paths": {"field along a": -6.64, "field along b": 0.027, "field along c": -6.66, "mean": -4.42}, "equal_relaxation_times": {"field along a": -19.1, "field along b": 0.64, "field along c": -18.3, "mean": -12.3}}, "HSE06": {"equal_mean_free_paths": {"field along a": -5.75, "field along b": 0.023, "field along c": -6.01, "mean": -3.92}, "equal_relaxation_times": {"field along a": -17.3, "field along b": 0.534, "field along c": -16.5, "mean": -11.1}}, "r²SCAN with spin–orbit coupling": {"equal_mean_free_paths": {"field along a": -10.7, "field along b": 0.025, "field along c": -11.3, "mean": -7.31}, "equal_relaxation_times": {"field along a": -16.3, "field along b": 0.447, "field along c": -16.1, "mean": -10.7}}}, "its_mean_for_equal_paths": {"sign": "All 5 methods with a value have it negative, though they share that assumption.", "range_across_methods_1e-10_m3_C": 4.75, "as_percent_of_their_mean_size": 110.0}, "from_that_mean": {"r²SCAN": {"sign": "as of electrons", "Hall_density_1e22_per_cm3": 1.69, "Hall_density_per_atom": 0.563}, "PBEsol": {"sign": "as of electrons", "Hall_density_1e22_per_cm3": 2.44, "Hall_density_per_atom": 0.813}, "LAK": {"sign": "as of electrons", "Hall_density_1e22_per_cm3": 1.41, "Hall_density_per_atom": 0.471}, "HSE06": {"sign": "as of electrons", "Hall_density_1e22_per_cm3": 1.59, "Hall_density_per_atom": 0.532}, "r²SCAN with spin–orbit coupling": {"sign": "as of electrons", "Hall_density_1e22_per_cm3": 0.854, "Hall_density_per_atom": 0.285}}, "by_band_in_r²SCAN_for_equal_paths": {"about": "The bands near the Fermi level, upwards in energy, but for those with next to no part. Two that a screw axis sticks together on a face of the zone count as one.", "bands": [{"percent_of_the_conductivity": 0.0, "part_of_the_mean_Hall_coefficient_1e-10_m3_C": 0.007}, {"percent_of_the_conductivity": 75.3, "part_of_the_mean_Hall_coefficient_1e-10_m3_C": 1.46}, {"percent_of_the_conductivity": 24.7, "part_of_the_mean_Hall_coefficient_1e-10_m3_C": -5.16}]}, "magnetoresistance": {"about": "The rise of the resistivity in a field, in % and to no finer than 0.001, for equal paths. It depends only on the field times the path. A mean is over fields and currents along x, y and z. These values have no lab check.", "transverse_mean": {"r²SCAN": {"100 T nm": 2.3, "1000 T nm": 97.0}, "PBEsol": {"100 T nm": 1.8, "1000 T nm": 92.0}, "LAK": {"100 T nm": 2.3, "1000 T nm": 95.0}, "HSE06": {"100 T nm": 2.4, "1000 T nm": 97.0}, "r²SCAN with spin–orbit coupling": {"100 T nm": 1.3, "1000 T nm": 77.0}}, "longitudinal_mean": {"r²SCAN": {"100 T nm": 0.53, "1000 T nm": 15.0}, "PBEsol": {"100 T nm": 0.63, "1000 T nm": 14.0}, "LAK": {"100 T nm": 0.51, "1000 T nm": 17.0}, "HSE06": {"100 T nm": 0.49, "1000 T nm": 14.0}, "r²SCAN with spin–orbit coupling": {"100 T nm": 0.62, "1000 T nm": 16.0}}, "in_r²SCAN_at_100_T_nm": {"field along x": {"current along x": 0.004, "current along y": 5.9, "current along z": 0.007}, "field along y": {"current along x": 1.1, "current along y": 1.6, "current along z": 1.1}, "field along z": {"current along x": 0.007, "current along y": 5.8, "current along z": 0.003}}}, "Fermi_surface": {"r²SCAN": {"rho_lambda_1e-16_ohm_m2": {"along a": 14.8, "along b": 3330.0, "along c": 14.8, "mean": 22.2}, "mean_speed_1e5_m_s": 14.8, "ballistic_conductance_1e15_S_m2": {"(001)": 0.466, "(100)": 0.465, "(010)": 0.0227, "(110)": 0.459, "(101)": 0.387, "(011)": 0.46, "(111)": 0.384}}, "PBEsol": {"rho_lambda_1e-16_ohm_m2": {"along a": 14.6, "along b": 3280.0, "along c": 14.6, "mean": 21.9}, "mean_speed_1e5_m_s": 13.7, "ballistic_conductance_1e15_S_m2": {"(001)": 0.472, "(100)": 0.471, "(010)": 0.0228, "(110)": 0.465, "(101)": 0.393, "(011)": 0.465, "(111)": 0.391}}, "LAK": {"rho_lambda_1e-16_ohm_m2": {"along a": 14.9, "along b": 3660.0, "along c": 14.9, "mean": 22.3}, "mean_speed_1e5_m_s": 15.3, "ballistic_conductance_1e15_S_m2": {"(001)": 0.462, "(100)": 0.462, "(010)": 0.0213, "(110)": 0.456, "(101)": 0.383, "(011)": 0.456, "(111)": 0.381}}, "HSE06": {"rho_lambda_1e-16_ohm_m2": {"along a": 14.7, "along b": 3700.0, "along c": 14.7, "mean": 21.9}, "mean_speed_1e5_m_s": 16.6, "ballistic_conductance_1e15_S_m2": {"(001)": 0.47, "(100)": 0.47, "(010)": 0.0217, "(110)": 0.464, "(101)": 0.391, "(011)": 0.464, "(111)": 0.388}}, "r²SCAN with spin–orbit coupling": {"rho_lambda_1e-16_ohm_m2": {"along a": 15.1, "along b": 6670.0, "along c": 15.1, "mean": 22.6}, "mean_speed_1e5_m_s": 14.1, "ballistic_conductance_1e15_S_m2": {"(001)": 0.456, "(100)": 0.456, "(010)": 0.0134, "(110)": 0.45, "(101)": 0.379, "(011)": 0.45, "(111)": 0.377}}}, "at_0_K": {"Hall_coefficient_1e-10_m3_C": {"r²SCAN": {"equal_mean_free_paths": {"field along a": -5.17, "field along b": 0.025, "field along c": -5.83, "mean": -3.66}, "equal_relaxation_times": {"field along a": -7.11, "field along b": 0.589, "field along c": -6.72, "mean": -4.41}}}, "largest_change_of_a_component_with_finer_meshes_and_sheets_in_r²SCAN": {"equal_mean_free_paths": {"1e-10_m3_C": 0.12, "percent_of_the_largest_component": 2.1}, "equal_relaxation_times": {"1e-10_m3_C": 0.46, "percent_of_the_largest_component": 6.4}}}, "copper_calculated_likewise": {"Hall_coefficient_at_295_K_1e-10_m3_C": {"with_the_phonons'_scattering": {"r²SCAN": -0.399, "PBEsol": -0.389, "RPBE": -0.477}, "equal_mean_free_paths": {"r²SCAN": -0.357, "PBEsol": -0.358, "LAK": -0.35, "HSE06": -0.375}, "equal_relaxation_times": {"r²SCAN": -0.452, "PBEsol": -0.453, "LAK": -0.444, "HSE06": -0.472}}, "transverse_magnetoresistance_at_100_T_nm_percent": {"r²SCAN": 0.027, "PBEsol": 0.027, "LAK": 0.027, "HSE06": 0.028}}, "structure_in_r²SCAN": {"conventional_cell": {"lengths_A": [4.4277, 27.2265, 4.4281], "angles_deg": [90.0, 90.0, 90.0]}, "primitive_vectors_A": [[2.2138, -13.6132, 0.0], [2.2138, 13.6132, 0.0], [0.0, 0.0, 4.4281]], "fractional_sites": [["La", 0.8294, 0.1706, 0.25], ["La", 0.1706, 0.8294, 0.75], ["Te", 0.7051, 0.2949, 0.25], ["Te", 0.2949, 0.7051, 0.75], ["Te", 0.4265, 0.5735, 0.25], ["Te", 0.5735, 0.4265, 0.75], ["Te", 0.0734, 0.9266, 0.25], ["Te", 0.9266, 0.0734, 0.75]]}, "notes_on_the_results": {"doubts": ["In HSE06 the program warned of a possible lower state, with a gap or unpaired spins, though true metals can get that warning too. None was searched for.", "At 0 K, finer settings move r²SCAN's Hall tensor for equal times by over 5% of its largest component.", "In r²SCAN its ρλ differs 230-fold between directions, so a polycrystal's Hall coefficient can lie far from this mean.", "In r²SCAN, PBEsol, LAK, HSE06 and r²SCAN with spin–orbit coupling it conducts so poorly in some direction that the Hall components with the current or the Hall voltage along it, and so their mean, may be numerically unsure."]}, "run_times": ["r²SCAN relaxation of the crystal, with a search for lower electronic states, in our DFT code (8 atoms): 376 s on 32 vCPUs (AMD EPYC 9755).", "r²SCAN Fermi sheets at 295 K, with their orbits in a magnetic field, in our DFT code (8 atoms): 213 s on 16 vCPUs (Intel Xeon).", "r²SCAN Fermi sheets at 0 K, with their orbits in a magnetic field, in our DFT code, 2 runs (8 atoms): 41 to 108 s each on 16 vCPUs (AMD EPYC).", "PBEsol Fermi sheets at 295 K, with their orbits in a magnetic field, in our DFT code (8 atoms): 282 s on 16 vCPUs (Intel Xeon).", "LAK Fermi sheets at 295 K, with their orbits in a magnetic field, in our DFT code (8 atoms): 135 s on 16 vCPUs (Intel Xeon).", "HSE06 Fermi sheets at 295 K, with their orbits in a magnetic field, in our DFT code (8 atoms): 167 s on 16 vCPUs (AMD EPYC).", "r²SCAN with spin–orbit coupling Fermi sheets at 295 K, with their orbits in a magnetic field, in our DFT code (8 atoms): 157 s on 16 vCPUs (AMD EPYC).", "r²SCAN Fermi sheets at 295 K, for the sum over their triangles, in our DFT code (8 atoms): 145 s on 16 vCPUs (AMD EPYC).", "PBEsol Fermi sheets at 295 K, for the sum over their triangles, in our DFT code (8 atoms): 139 s on 16 vCPUs (AMD EPYC).", "LAK Fermi sheets at 295 K, for the sum over their triangles, in our DFT code (8 atoms): 179 s on 16 vCPUs (AMD EPYC).", "HSE06 Fermi sheets at 295 K, for the sum over their triangles, in our DFT code (8 atoms): 635 s on 16 vCPUs (Intel Xeon).", "r²SCAN with spin–orbit coupling Fermi sheets at 295 K, for the sum over their triangles, in our DFT code (8 atoms): 427 s on 16 vCPUs (AMD EPYC).", "r²SCAN Fermi sheets at 0 K, for the sum over their triangles, in our DFT code (8 atoms): 103 s on 16 vCPUs (AMD EPYC)."]}